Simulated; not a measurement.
{"formula": "AgW(PO4)2", "space_group": "C2/m", "property": "band gap and magnetic moments under pressure", "method": {"name": "r²SCAN+U (U = 3 eV on W), from cells of slightly less and more volume with the shape and atoms relaxed, at 0 K", "program": "dft", "known_error": "In our tests of r²SCAN on nine mostly stiff crystals without moments, the gap's dE/d ln V was on average 1.0 eV from the measured one and its dE/dP 7 meV per GPa, though a soft crystal's error per GPa can be many times that, and those tests say nothing of a magnet's slopes."}, "notes": ["The slopes leave out spin–orbit coupling, which can change them.", "The remaining notes are on the crystal's structure and ground state.", "The gap in r²SCAN+U may be too narrow, but a U on Mo or W can also open a gap in a crystal that is really a metal.", "The magnetic orders were compared without spin–orbit coupling, which is strong on W, and can change which is lowest.", "r²SCAN+U can choose the wrong magnetic order, or give one to a crystal that really has none.", "A U can give moments to a compound with one d electron that really has none, as it does the metal SrVO₃, and VO₂, whose ions really pair.", "With a U, an order of the d orbitals can distort a crystal far more than it really does."], "values": {"gap_slope_with_pressure_meV_per_GPa": -128, "gap_slope_with_log_volume_eV": 2.27, "least_direct_gap_slope_with_log_volume_eV": 2.09, "log_moment_slope_with_log_volume": -0.03, "hydrostatic_bulk_modulus_GPa": 17.8}, "structure": {"cell": {"a": 8.373, "b": 5.285, "c": 7.802, "beta": 96.47}, "sites": [["Ag", "2a", 0, 0, 0], ["W", "2c", 0, 0, 0.5], ["P", "4i", 0.3299, 0, 0.2962], ["O", "4i", 0.2216, 0, 0.4456], ["O", "4i", 0.2439, 0, 0.1199], ["O", "8j", 0.058, 0.2648, 0.6721]], "relaxed_in": "r²SCAN+U (U = 3 eV on W)", "starting_structure": "a calculated one from the Alexandria database"}, "ground_state": {"method": "r²SCAN+U", "program": "dft", "energy_above_hull_meV_per_atom": 29, "band_gap_eV": 1.56, "band_gap_with_spin_orbit_eV": 1.49, "magnetic_order": "antiferromagnetic"}, "notes_on_the_results": {"notes": ["With 2% less and more volume (steps of 0.02 in ln V), and the shape and atoms relaxed, in the same magnetic order, the pressure changes by +0.39 and −0.32 GPa, which is a bulk modulus of 17.8 GPa. Each 1% of volume changes a by 0.24%, b by 0.01% and c by 0.82%, and the angles too.", "The r²SCAN+U gap changes by −47 meV when squeezed and by +44 meV when stretched, so dE/d ln V is 2.27 eV and dE/dP is −127.8 meV per GPa.", "The least direct gap changes by −41 meV when squeezed and by +43 meV when stretched, so its dE/d ln V is 2.09 eV and its dE/dP is −117.7 meV per GPa.", "The integral of the spin density's size, which is 0.09 μB per atom, changes by +0.07% when squeezed and by −0.06% when stretched, so d ln m/d ln V is −0.03.", "The remaining notes are on the crystal's structure and ground state.", "The crystal's relaxation began in space group P-3m1 with 12 atoms in the primitive cell, and didn't keep that symmetry."]}, "run_times": {"this_property": ["r²SCAN+U relaxation in a fixed cell, 11 runs (24 atoms, 120 k-points, spin-polarised): from 45 s (4 steps) to 3.2 min (7 steps) on 16 vCPUs, summing to 18 min.", "r²SCAN+U single point with band energies, 3 runs (24 atoms, 120 k-points, spin-polarised): from 52 s (bands at 64 k-points) to 68 s (bands at 70 k-points) on 16 vCPUs (Intel Xeon), summing to 3.1 min.", "Together these used 5.6 vCPU-hours."]}}